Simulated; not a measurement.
{"formula": "Ba2V2Te2O11", "space_group": "P2_1/m", "property": "relaxed structure and ground state", "method": {"name": "r²SCAN+rVV10", "program": "dft", "spin_orbit_shift_from": {"band gap": "r²SCAN+rVV10+SOC", "formation energy": "r²SCAN+rVV10+SOC"}, "in_general": "The crystal is relaxed with density functional theory in a plane-wave PAW code, using r²SCAN+rVV10, with spin. That is r²SCAN, a meta-GGA functional, with the nonlocal rVV10 term for dispersion forces. DFT starts from a learned potential's guess (PET-MAD or PET-OMat) where that lies near the starting structure, and from the starting structure too where the guess goes far. A few collinear magnetic orders are tried wherever a moment survives, and the relaxation keeps the starting symmetry unless such an order lowers it. All this is at 0 K, for perfectly ordered crystals, without zero-point energy, spin–orbit coupling or a Hubbard U."}, "structure": {"cell": {"a": 7.435, "b": 7.641, "c": 9.55, "beta": 93.78}, "sites": [["Ba", "2e", 0.128, 0.25, 0.3562], ["Ba", "2e", 0.8714, 0.25, 0.9301], ["V", "2e", 0.3893, 0.25, 0.0752], ["V", "2e", 0.6844, 0.25, 0.517], ["Te", "4f", 0.2928, 0.0352, 0.736], ["O", "2e", 0.1948, 0.25, 0.6454], ["O", "2e", 0.345, 0.25, 0.8879], ["O", "2e", 0.4829, 0.25, 0.4345], ["O", "2e", 0.6168, 0.25, 0.1225], ["O", "2e", 0.6723, 0.25, 0.6882], ["O", "4f", 0.0837, 0.5194, 0.8194], ["O", "4f", 0.194, 0.567, 0.5465], ["O", "4f", 0.2935, 0.0739, 0.1405]], "relaxed_in": "r²SCAN+rVV10", "starting_structure": "a measured one from the Crystallography Open Database", "before_relaxation": {"space_group": "P2_1/m", "cell": {"a": 7.508, "b": 7.669, "c": 9.571, "beta": 93.57}, "sites": [["Ba", "2e", 0.128, 0.25, 0.3601], ["Ba", "2e", 0.8707, 0.25, 0.9299], ["V", "2e", 0.3898, 0.25, 0.077], ["V", "2e", 0.6846, 0.25, 0.5144], ["Te", "4f", 0.2884, 0.0362, 0.739], ["O", "2e", 0.1929, 0.25, 0.6481], ["O", "2e", 0.3382, 0.25, 0.8904], ["O", "2e", 0.4839, 0.25, 0.437], ["O", "2e", 0.6163, 0.25, 0.1204], ["O", "2e", 0.6766, 0.25, 0.6842], ["O", "4f", 0.0812, 0.5203, 0.8214], ["O", "4f", 0.1947, 0.5665, 0.5503], ["O", "4f", 0.2966, 0.0747, 0.1442]]}}, "values": {"volume_Å3_per_atom": 15.92, "density_g_per_cm3": 4.96, "formation_energy_eV_per_atom": -2.387, "cohesive_energy_eV_per_atom": 5.37, "band_gap_eV": 3.5, "least_direct_gap_eV": 3.52, "formation_energy_with_spin_orbit_eV_per_atom": -2.381, "band_gap_with_spin_orbit_eV": 3.5, "magnetic_order": "none"}, "measured": ["Measured at an unlisted temperature: a = 7.508 Å, b = 7.669 Å, c = 9.571 Å and β = 93.57° (Zhang et al., Inorganic Chemistry, 2010; COD 4317374). The relaxed volume is 1.6% smaller. In the measured cell, the relaxed fractional coordinates put every atom within 0.06 Å of its measured place."], "notes_on_the_results": {"notes": ["Relaxed Ba₂V₂Te₂O₁₁: space group P2_1/m, 34 atoms in the primitive cell, 15.92 Å³ per atom, 4.96 g/cm³", "Neighbours: Ba1 has 10 O at 2.69 to 3.05 Å. Ba2 has 8 O at 2.66 to 2.97 Å [1 more O at 3.57 Å]. V1 and V2 have 4 O at 1.64 to 1.80 Å [VO₄ tetrahedron, angles 103 to 113°]. Te has 4 O at 1.84 to 2.21 Å. O1 has 2 Te at 1.97 Å (113° apart) and 1 Ba at 2.77 Å. O2 has 1 V at 1.80 Å and 2 Te at 2.21 Å. O3, O4 and O5 have 1 V at 1.64 to 1.72 Å and 1 Ba at 2.66 to 2.72 Å. O6 has 1 Te at 1.84 Å and 3 Ba (2 at 2.84 and 1 at 2.97 Å). O7 has 1 V at 1.79 Å, 1 Te at 2.06 Å (V–O–Te 116°) and 2 Ba at 2.97 and 3.05 Å. O8 has 1 V at 1.66 Å and 2 Ba at 2.81 and 2.82 Å. The shortest Ba–V distance is 3.41 Å.", "Formation energy: −2.387 eV per atom, from bcc Ba (space group Im-3m), bcc V (space group Im-3m), trigonal Te (space group P3_121) and O₂ molecules.", "Magnetism: no moments survive from a start with parallel spins.", "Band gap (r²SCAN+rVV10): 3.50 eV, indirect, from the zone-boundary point k = (0.5, 0, 0) to the zone-boundary point k = (0.5, 0, −0.5). The least direct gap is 3.52 eV, at the zone-boundary point k = (0.5, 0, −0.5). Here k is in the reciprocal axes of the conventional cell.", "Band gap in r²SCAN+rVV10, with spin–orbit coupling: 3.50 eV, against 3.50 eV without it. With it the least direct gap is 3.52 eV.", "In r²SCAN+rVV10 the coupling raises the formation energy by 0.006 eV per atom, to −2.381."]}, "run_times": {"this_calculation": ["The learned potential PET-OMat, first guess at the structure, which DFT may not use (34 atoms): 14 s on 4 vCPUs (Intel Xeon).", "r²SCAN+rVV10 single point, 2 runs (34 atoms): 11 s (3×3×3 k-mesh, spin-polarised) and 22 s (72 k-points) on 16 vCPUs.", "r²SCAN+rVV10 single point (34 atoms, 12 k-points): 11 s on 4 vCPUs (AMD EPYC).", "r²SCAN+rVV10 relaxation (34 atoms, 3×3×3 k-mesh, 9 steps): 39 s on 16 vCPUs (Intel Xeon).", "r²SCAN+rVV10 single point with band energies, 3 runs (34 atoms, 3×3×3 k-mesh): from 11 s (bands at 17 k-points) to 61 s (bands at 70 k-points) on 16 vCPUs (Intel Xeon), summing to 94 s.", "r²SCAN+rVV10+SOC single point with band energies (34 atoms, 12 k-points, bands at 14 k-points): 25 s on 16 vCPUs (Intel Xeon).", "Together these used 53 vCPU-minutes."]}}